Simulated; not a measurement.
{"material": "amorphous SiO₂/largely crystalline HfO₂ with an oxide layer of 50% Po and 50% Ti", "family": "dipole layers between amorphous silica and largely crystalline hafnia", "design": {"dopant": "Po", "codopant": "Ti", "share": 50}, "added_cations_1e14_per_cm2": {"Po": 3.63, "Ti": 3.63}, "method": "Learned potentials made this structure. NEP89 quenched the two films, and PET-MAD relaxed them, and then, with every mass set to 25 u, melted the middle of the stack at 5000 K, held it at 3200 K for 4.5 ps, cooled it to 1400 K in 9 ps and then to 100 K, and relaxed it. r²SCAN at 500 eV (PAW, Γ point, dipole correction) then relaxed it for up to 12 steps, towards 0.12 eV/Å. Atoms tagged 0 stayed where the potentials put them, and those tagged 2 moved as one body. The undoped stacks' and crystalline oxides' values were calculated beforehand in the DFT code, with the same PAW files. A threshold shift is the vacuum step of a blank, which is the same stack with a layer of HfO₂, less this stack's.", "check_against_measurements": "This method missed its check: for six elements, differences between mean shifts were 0.32 V off, where 0.25 was allowed and predicting no change gives 0.44. That supports a large change's direction, and not its size. The other quantities are unchecked. No measured shift was compared for Po. Measured with Ti alone, in other stacks: about +0.25 V for 1 nm of its oxide (Maeng et al., Applied Physics Letters 96, 082905, 2010).", "limits": "There is no silicon channel, gate metal or fixed charge, and the layer was put at the interface by hand. The potentials have no explicit long-range electrostatics. PET-MAD's energies favour large dipoles more than r²SCAN's do, so it probably exaggerates differences between layers. The slab's free faces can set its gap. The melt's height is fixed by an assumed volume for each oxide, which the added thickness mostly repeats.", "note": "This is one small glass. Its step scatters from glass to glass by 0.6 to 1.2 V, depending on the layer, so only the mean of many is a prediction. A state's shares are as the DFT code divides it among the atoms, and another division would give other shares.", "zero_of_the_shifts": "The blank only adds HfO₂ to HfO₂, which should shift nothing, yet its vacuum step lies 0.26 ± 0.05 V from that of the stack with no layer, for an unknown cause. So the zero of these shifts is unsure by about that much, and those from the blank were mostly more negative than the measured ones.", "threshold_shift_of_all_cells_V": {"mean": -0.823, "standard_error": 0.069, "cells": 125, "mean_from_the_stack_with_no_layer": -0.55}, "r2SCAN": {"vacuum_step_hafnia_less_silica_eV": -0.402, "slab_gap_eV": 1.748, "highest_filled_state_shares": {"O": 0.95, "Si": 0.0, "Hf": 0.05, "Ti": 0.0, "Po": 0.0}, "lowest_empty_state_shares": {"O": 0.47, "Si": 0.05, "Hf": 0.0, "Ti": 0.01, "Po": 0.47}, "threshold_shift_V": -1.601, "largest_force_left_eV_per_angstrom": 0.099, "dopants": {"Po": {"effective_coordination_number": 4.06, "oxygen_bond_angstrom": 2.13, "share_of_its_oxygens_on_Si": 0.62, "share_of_its_oxygens_on_Hf": 0.31}, "Ti": {"effective_coordination_number": 4.68, "oxygen_bond_angstrom": 1.905, "share_of_its_oxygens_on_Si": 0.56, "share_of_its_oxygens_on_Hf": 0.44}}, "Si_O_Si_bridges": 38, "oxygens_on_one_Si": 21, "O_O_bonds": 0}, "structure_from_the_learned_potentials": {"cell_angstrom": [10.5, 10.5, 30.0], "elements": "O O Si O Si Si Si O O O O Si O O O O O O O Si O Si O Si O Si Si O O Si O Si O O O O O Si O O Si O Si Si O O Si O O O O Si Si O O O Si O Si O O O O O O O O Si O Si Si O Hf O O Hf O Hf O O Hf O Hf O O O O O Hf Hf O O Hf O O O O Hf O O Hf O O O O O O O Hf Hf O O O O Hf O Hf O Hf Hf O O Hf Hf Hf O O Hf O O Hf O Hf O O O O Hf O Hf O O O O O O O Ti O Po Ti O Po O O O O Po O Po O O Ti O Ti O O O", "tags": "011100011011011010010101011011011011110001000101111110110001100010011101221111111222212112211211212112111122122121222221122211212222211122112121111111111111111111111111", "positions_angstrom": [[1.367, 3.552, 9.213], [10.485, 7.386, 14.118], [6.803, 5.01, 9.808], [7.977, 2.558, 12.976], [2.68, 0.043, 7.418], [1.785, 3.06, 7.717], [7.221, 2.867, 6.102], [5.932, 0.094, 11.192], [0.93, 1.251, 10.527], [1.906, 1.447, 7.65], [3.444, 3.556, 13.865], [4.645, 0.559, 12.042], [5.672, 4.278, 8.805], [0.956, 6.813, 11.739], [6.123, 2.212, 15.021], [3.459, 10.0, 8.764], [4.568, 2.197, 11.987], [0.466, 3.497, 6.792], [2.461, 7.602, 8.744], [1.078, 9.34, 16.481], [6.526, 1.433, 5.7], [0.071, 6.188, 13.005], [8.234, 2.994, 7.454], [7.439, 10.412, 10.652], [9.153, 5.465, 6.724], [7.69, 2.197, 14.546], [5.1, 1.525, 16.135], [6.089, 9.77, 6.934], [8.208, 1.33, 10.624], [4.28, 4.231, 15.085], [8.081, 5.749, 9.042], [1.713, 0.357, 11.58], [9.936, 3.255, 11.166], [5.876, 3.805, 6.315], [3.263, 0.129, 11.254], [8.461, 3.309, 15.44], [6.317, 6.144, 10.841], [0.912, 2.886, 10.624], [10.291, 7.312, 8.037], [7.688, 7.738, 7.512], [4.943, 3.433, 7.625], [7.991, 0.614, 17.464], [8.811, 6.591, 7.845], [9.366, 3.856, 6.572], [3.839, 0.305, 6.27], [3.826, 8.135, 10.878], [5.399, 0.698, 6.667], [2.07, 3.224, 11.687], [4.783, 10.356, 13.491], [4.116, 4.859, 11.688], [7.68, 7.017, 14.376], [7.524, 10.38, 16.129], [8.396, 2.738, 11.39], [5.242, 8.067, 8.724], [7.405, 3.803, 10.725], [9.137, 5.994, 12.284], [3.756, 8.474, 9.296], [8.5, 3.417, 5.182], [6.584, 8.789, 8.102], [1.316, 3.19, 16.096], [8.19, 0.659, 14.85], [1.533, 9.385, 7.121], [3.312, 3.668, 7.415], [7.314, 9.8, 9.151], [0.568, 9.832, 14.989], [0.505, 9.265, 9.514], [5.182, 1.82, 7.857], [1.409, 9.698, 13.657], [2.402, 2.158, 18.515], [3.559, 3.441, 12.27], [1.046, 8.33, 8.3], [1.736, 0.747, 13.175], [8.392, 9.754, 23.284], [4.894, 0.689, 24.811], [4.964, 4.042, 21.068], [9.21, 7.324, 15.659], [3.189, 9.65, 19.068], [5.045, 5.5, 19.436], [8.069, 9.443, 21.002], [4.931, 9.472, 21.105], [10.132, 3.401, 20.668], [10.14, 5.622, 23.002], [1.388, 4.502, 23.288], [3.142, 0.366, 22.999], [3.14, 5.613, 22.993], [10.194, 10.301, 19.278], [10.142, 0.371, 22.991], [6.36, 9.222, 18.799], [1.558, 5.687, 19.213], [6.642, 7.089, 24.384], [1.39, 0.688, 24.812], [10.301, 4.573, 18.937], [4.913, 0.266, 19.323], [1.388, 3.13, 24.762], [3.219, 4.522, 19.23], [5.167, 1.429, 17.75], [4.887, 3.131, 24.766], [6.441, 7.588, 17.431], [3.14, 3.087, 22.806], [2.546, 8.612, 16.337], [6.848, 3.075, 20.619], [8.389, 5.941, 24.818], [1.706, 9.711, 21.179], [1.389, 4.476, 21.096], [1.432, 7.116, 20.463], [3.315, 7.04, 18.753], [10.141, 8.344, 22.805], [6.641, 8.343, 22.801], [6.471, 8.209, 20.728], [10.142, 7.092, 24.39], [4.891, 5.94, 24.807], [4.756, 6.905, 20.894], [10.142, 3.095, 22.804], [8.376, 4.31, 21.221], [3.142, 7.086, 24.38], [3.141, 8.339, 22.797], [10.143, 1.838, 24.386], [6.643, 0.37, 22.994], [6.642, 1.836, 24.389], [2.982, 3.072, 20.657], [8.774, 2.162, 19.875], [8.392, 0.688, 24.812], [1.391, 9.753, 23.283], [3.142, 1.836, 24.39], [8.316, 0.233, 19.413], [7.933, 6.248, 17.008], [8.391, 8.383, 24.757], [3.054, 8.24, 20.634], [4.89, 8.381, 24.755], [8.393, 3.13, 24.759], [4.891, 4.498, 23.287], [6.642, 5.618, 22.996], [8.392, 4.505, 23.289], [10.444, 8.331, 16.956], [5.083, 6.051, 17.407], [6.546, 4.117, 18.967], [1.394, 8.382, 24.756], [4.893, 9.752, 23.283], [5.889, 10.444, 15.915], [1.518, 0.353, 19.554], [1.393, 5.94, 24.813], [3.825, 1.365, 20.517], [6.636, 3.091, 22.808], [2.754, 8.807, 13.805], [7.805, 8.78, 16.285], [1.127, 1.992, 20.689], [6.744, 6.793, 19.306], [4.176, 9.496, 15.04], [1.662, 6.025, 17.155], [6.836, 5.782, 13.05], [3.396, 6.926, 16.922], [3.628, 0.692, 15.753], [9.861, 8.104, 10.901], [0.78, 9.46, 12.066], [9.977, 5.372, 16.062], [4.885, 8.097, 16.081], [1.354, 0.272, 17.236], [3.481, 6.78, 12.345], [8.368, 9.422, 11.579], [8.616, 4.317, 17.3], [3.23, 5.468, 15.474], [5.698, 4.845, 14.749], [1.289, 4.9, 15.595], [6.535, 1.164, 20.184], [2.372, 1.881, 16.817], [5.266, 7.186, 13.174], [4.124, 3.03, 16.227], [0.902, 5.021, 13.772]]}, "structure_after_r2SCAN": {"cell_angstrom": [10.5, 10.5, 30.0], "elements": "O O Si O Si Si Si O O O O Si O O O O O O O Si O Si O Si O Si Si O O Si O Si O O O O O Si O O Si O Si Si O O Si O O O O Si Si O O O Si O Si O O O O O O O O Si O Si Si O Hf O O Hf O Hf O O Hf O Hf O O O O O Hf Hf O O Hf O O O O Hf O O Hf O O O O O O O Hf Hf O O O O Hf O Hf O Hf Hf O O Hf Hf Hf O O Hf O O Hf O Hf O O O O Hf O Hf O O O O O O O Ti O Po Ti O Po O O O O Po O Po O O Ti O Ti O O O", "tags": "011100011011011010010101011011011011110001000101111110110001100010011101221111111222212112211211212112111122122121222221122211212222211122112121111111111111111111111111", "positions_angstrom": [[1.367, 3.552, 9.213], [10.49, 7.521, 14.241], [6.781, 5.029, 9.814], [7.921, 2.814, 13.032], [2.68, 0.043, 7.418], [1.785, 3.06, 7.717], [7.221, 2.867, 6.102], [5.837, 0.16, 11.145], [0.832, 1.304, 10.511], [1.906, 1.447, 7.65], [3.34, 3.73, 13.816], [4.558, 0.686, 11.997], [5.672, 4.278, 8.805], [0.972, 6.993, 11.816], [5.952, 2.487, 14.968], [3.459, 10.0, 8.764], [4.473, 2.329, 11.926], [0.466, 3.497, 6.792], [2.461, 7.602, 8.744], [0.943, 9.651, 16.506], [6.526, 1.433, 5.7], [0.038, 6.396, 13.057], [8.234, 2.994, 7.454], [7.366, 10.412, 10.677], [9.153, 5.465, 6.724], [7.555, 2.494, 14.607], [4.926, 1.834, 16.099], [6.089, 9.77, 6.934], [8.168, 1.316, 10.788], [4.086, 4.514, 15.024], [8.081, 5.749, 9.042], [1.622, 0.432, 11.577], [9.866, 3.321, 11.153], [5.876, 3.805, 6.315], [3.171, 0.217, 11.236], [8.21, 3.622, 15.557], [6.297, 6.153, 10.844], [0.84, 2.933, 10.619], [10.291, 7.312, 8.037], [7.688, 7.738, 7.512], [4.943, 3.433, 7.625], [7.789, 0.97, 17.485], [8.811, 6.591, 7.845], [9.366, 3.856, 6.572], [3.839, 0.305, 6.27], [3.768, 8.183, 10.88], [5.399, 0.698, 6.667], [1.975, 3.303, 11.681], [4.692, 10.532, 13.466], [3.956, 5.027, 11.648], [7.672, 7.231, 14.371], [7.362, 10.691, 16.164], [8.338, 2.788, 11.442], [5.242, 8.067, 8.724], [7.358, 3.801, 10.701], [9.119, 6.371, 12.246], [3.756, 8.474, 9.296], [8.5, 3.417, 5.182], [6.584, 8.789, 8.102], [1.119, 3.502, 16.092], [8.049, 0.954, 14.894], [1.533, 9.385, 7.121], [3.312, 3.668, 7.415], [7.314, 9.8, 9.151], [0.411, 10.039, 14.986], [0.505, 9.265, 9.514], [5.182, 1.82, 7.857], [1.283, 9.845, 13.677], [2.189, 2.546, 18.462], [3.464, 3.58, 12.231], [1.046, 8.33, 8.3], [1.64, 0.876, 13.155], [8.17, 10.223, 23.308], [4.672, 1.158, 24.836], [4.773, 4.493, 21.072], [9.093, 7.599, 15.73], [2.977, 10.061, 19.086], [4.827, 5.923, 19.47], [7.846, 9.892, 21.008], [4.725, 9.921, 21.122], [9.915, 3.835, 20.716], [9.917, 6.091, 23.027], [1.165, 4.972, 23.312], [2.92, 0.835, 23.024], [2.918, 6.082, 23.018], [9.992, 10.784, 19.277], [9.92, 0.84, 23.016], [6.133, 9.614, 18.814], [1.334, 6.102, 19.219], [6.42, 7.558, 24.409], [1.168, 1.157, 24.837], [10.044, 4.994, 18.942], [4.703, 0.677, 19.353], [1.165, 3.599, 24.786], [2.999, 4.938, 19.264], [4.932, 1.764, 17.718], [4.664, 3.6, 24.79], [6.272, 7.96, 17.475], [2.917, 3.556, 22.83], [2.429, 8.958, 16.362], [6.646, 3.514, 20.655], [8.167, 6.41, 24.843], [1.494, 10.164, 21.192], [1.152, 4.942, 21.092], [1.225, 7.57, 20.415], [3.145, 7.439, 18.725], [9.918, 8.813, 22.83], [6.418, 8.812, 22.826], [6.26, 8.641, 20.76], [9.919, 7.561, 24.415], [4.669, 6.409, 24.832], [4.526, 7.344, 20.906], [9.92, 3.564, 22.829], [8.163, 4.756, 21.242], [2.92, 7.555, 24.405], [2.919, 8.808, 22.821], [9.92, 2.307, 24.41], [6.42, 0.839, 23.019], [6.42, 2.305, 24.414], [2.766, 3.519, 20.719], [8.551, 2.632, 19.862], [8.17, 1.157, 24.836], [1.169, 10.222, 23.308], [2.919, 2.305, 24.414], [8.112, 0.677, 19.444], [7.776, 6.613, 17.094], [8.168, 8.852, 24.782], [2.836, 8.684, 20.663], [4.668, 8.85, 24.78], [8.171, 3.599, 24.784], [4.668, 4.967, 23.311], [6.42, 6.086, 23.02], [8.169, 4.974, 23.314], [10.33, 8.633, 17.024], [4.916, 6.393, 17.404], [6.393, 4.541, 18.961], [1.171, 8.851, 24.781], [4.67, 10.221, 23.308], [5.726, 10.745, 15.937], [1.323, 0.789, 19.569], [1.171, 6.41, 24.838], [3.582, 1.818, 20.484], [6.414, 3.56, 22.833], [2.642, 8.978, 13.825], [7.672, 9.095, 16.317], [0.925, 2.451, 20.681], [6.532, 7.192, 19.351], [4.037, 9.781, 15.052], [1.547, 6.316, 17.142], [6.759, 5.995, 13.086], [3.237, 7.234, 16.912], [3.472, 1.01, 15.68], [9.816, 8.145, 10.902], [0.641, 9.582, 12.099], [9.795, 5.659, 16.137], [4.767, 8.378, 16.011], [1.186, 0.606, 17.209], [3.457, 6.926, 12.405], [8.241, 9.343, 11.563], [8.381, 4.661, 17.444], [3.045, 5.767, 15.352], [5.5, 5.131, 14.624], [1.066, 5.199, 15.609], [6.316, 1.614, 20.183], [2.209, 2.206, 16.794], [5.294, 7.43, 13.05], [3.963, 3.358, 16.196], [0.718, 5.122, 13.76]]}, "run_times": ["melt and quench of 2 cells with the learned potential PET-MAD, 64 runs (168 atoms): 2,137 to 4,847 s each on 4 vCPUs (AMD EPYC, Intel Xeon).", "r²SCAN relaxation, 127 runs (168 atoms): 443 to 2,405 s each on 16 vCPUs (AMD EPYC, Intel Xeon).", "HSE06 single point, 4 runs (168 atoms): 873 to 1,854 s each on 16 vCPUs (AMD EPYC, Intel Xeon)."]}